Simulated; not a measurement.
{"fragment": "Ir(MeCp)(chd)", "formula": "IrC12H15", "covered_by": "NH*, 6 in the cell, or 3.7 a nm²", "abbreviations": {"MeCp": "methylcyclopentadienyl, C6H7", "chd": "1,3-cyclohexadiene, C6H8"}, "face": "Ir(111)", "about": "Part of a network of reactions for the thermal atomic layer deposition of Ir on itself. The slab was cut from the crystal at rev-vdW-DF2's lattice (a = 3.859 Å), and is 11.1 Å thick, with its lowest 67% of atoms held. In rev-vdW-DF2's tests of this slab with Cl, CO and an adatom, a finer k-mesh than the energies' moved an energy of adsorption by up to 0.02 eV (1.0%), a wider cell (where the site was the same) by 0.05 eV (2.3%), and more held layers by 0.06 eV (2.9%), where the percentages are of those energies' mean size.", "method": "Plane-wave PAW DFT in our DFT code. rev-vdW-DF2 made the structures and vibrations, from starts that learned potentials proposed, and r²SCAN+rVV10, optB88-vdW and RPBE are single points on those structures. optB88-vdW is close kin to rev-vdW-DF2, so their agreement shows little. RPBE has no dispersion, so it binds large fragments too weakly, to the slab and to each other. A star marks what is adsorbed. Energies are electronic, with no zero-point energy unless they say so. PET-MAD ran with D3 dispersion. The slab is Ir150, with its lowest 100 atoms held, in a cell of 1.61 nm² by 32.5 Å, with a dipole correction. Its k-mesh is 2×2 shifted for structures and 3×3 shifted for energies, which are extrapolated from a Gaussian smearing of 0.2 eV. Each energy had a search for lower electronic states. rev-vdW-DF2's also tested for a magnet, and the other methods have spin only where it found one. In a bond or a structure the slab's atoms are marked (s) and the layer's (l), and z is from the slab's highest atom under the layer alone. Atoms count as bonded within 1.22 times the sum of their covalent radii plus 0.1 Å, and hollows of different stacking aren't told apart. Wavenumbers are with the slab held still, so by the reduced mass the stretch of a bond to one of its atoms is too low, by up to about half where that atom is much the lighter. The layer is held still too, so the stretch of a heavy atom's bond to one of its light atoms can be several times too low. The layer's copies are spectators, and whatever the equation names is added to them. Every structure has that same count, which stay whole on the slab but are arranged anew, and its energy is taken against the layer alone, as its own search arranged it, which needn't be the lowest way. What is added can squeeze the spectators into the rest of a small cell, which can cost more than on a wide face at this coverage. Only a metal atom that is added, bare or in a complex, may bond to spectators, and not if one of its ligands is their like. Any other bond to one counts as another species, and so as another step. Whether such a layer would form, or last at a process's temperature, isn't tested here.", "the_layer_alone_in_rev-vdW-DF2": {"copies_by_their_bonds": {"N to 3 Ir": 6}}, "known_errors": ["Against 9 binding energies of H, O and small molecules on Ru, Rh and Ir, derived from measurements, the mean absolute error was 0.33 eV (29% of the mean size) in rev-vdW-DF2, 0.49 (43%) in r²SCAN+rVV10, 0.33 (29%) in optB88-vdW and 0.29 (25%) in RPBE. In rev-vdW-DF2, all of them were too strong. RPBE's error is mostly that of NH₃ and two alkanes, which it binds too weakly or not at all. In rev-vdW-DF2, 7 differences between them of over 0.2 eV (0.61 on average) were 25% off, and 100% had the right sign. So rev-vdW-DF2 missed our pass mark (0.2 eV and 25%, with differences under 50% off and 85% right in sign). Trends between faces are barely tested. No measured case had a halogen, a precursor or a large ligand, or was on Mo or a compound.", "In all 26 whole reactions that were checked against tabulated enthalpies (of metal halides, carbonyls and RuO₄), all four methods put the way from the gaseous precursor to the film too far uphill, by a mean 1.6 to 1.9 eV a molecule (47% to 57% of the mean size). Their spread doesn't show this error, and how it's shared among the steps is unknown.", "That check is of clean faces. Among spectators only two values were checked, water's binding among O on Ru and CO's barrier to burning among O on Rh (with 0.44 of a layer, against the measured 0.5), and the mean absolute error was 0.18 eV (20% of the mean size) in rev-vdW-DF2, 0.33 (37%) in r²SCAN+rVV10, 0.18 (21%) in optB88-vdW and 0.27 (30%) in RPBE. These are too few for a pass.", "A lower arrangement may exist. A fragment that is no step's reactant has seldom had such a start.", "Of 161 random states and tops on covered faces, a search twice as long from another seed found one lower by over 0.1 eV for 29 (18%), by 1.12 eV at most, and only a higher one for 25. It found one for 1 of the 2 that had none.", "In 14 random cases with no spin in the narrower cells, VASP's r²SCAN+rVV10 gave the saddles' heights over their two ends within 0.008 eV of this program's on average (1.0% of their mean size), and 0.04 eV at worst."], "search": "The learned potential PET-MAD relaxed 56 starts, and then 32 changes to the lowest. The starts brought the free molecule down onto the layer or into a hole in it, or took its poses from the clean face, so a lower form may lie behind a barrier. Another learned potential relaxed the lowest again. DFT relaxed 6 of the proposed structures.", "reaction": "Ir(MeCp)(chd)(g) → Ir(MeCp)(chd)*", "its_energy_eV": {"covered": {"rev-vdW-DF2": -0.94, "r²SCAN+rVV10": -1.18, "optB88-vdW": -1.13, "RPBE": 0.36, "range": "1.54 eV, 171% of their mean size (0.24 eV without RPBE)", "signs": "differ, but only by RPBE's"}, "clean": {"rev-vdW-DF2": -1.18, "r²SCAN+rVV10": -1.57, "optB88-vdW": -1.26, "RPBE": 0.53}}, "rise_from_the_clean_face_eV": {"rev-vdW-DF2": 0.24, "r²SCAN+rVV10": 0.39, "optB88-vdW": 0.13, "RPBE": -0.17, "range": "0.56 eV, 241% of their mean size (0.26 eV without RPBE)", "signs": "differ, but only by RPBE's"}, "in_rev-vdW-DF2": {"bonded": "no bond to the slab", "bonded_on_the_clean_face": "C to 1 Ir", "bonds_to_the_slab_Å": "none, and the nearest contact is 2.47 Å", "own_bonds_Å": {"Ir1–C6": 2.22, "C2–C6": 1.5, "Ir1–C7": 2.27, "C6–C7": 1.44, "Ir1–C9": 2.27, "C7–C9": 1.43, "Ir1–C11": 2.22, "C9–C11": 1.43, "Ir1–C13": 2.2, "C6–C13": 1.44, "C11–C13": 1.44, "Ir1–C15": 2.12, "Ir1–C17": 2.12, "C15–C17": 1.44, "Ir1–C19": 2.17, "C17–C19": 1.45, "C19–C21": 1.52, "C21–C24": 1.53, "Ir1–C27": 2.15, "C15–C27": 1.45, "C24–C27": 1.52}, "bader_charge_e": 0.0, "bader_charges_e": {"Ir1": 0.49, "C2": 0.04, "C6": -0.08, "C7": -0.09, "C9": -0.09, "C11": -0.12, "C13": -0.15, "C15": -0.12, "C17": -0.11, "C19": -0.09, "C21": 0.04, "C24": 0.04, "C27": -0.08}, "work_function_eV": {"the_layer_alone": 4.24, "with_it": 3.97}, "wavenumbers_cm-1": "19 29 35 38 46 64 78 108 132 170 176 206 257 294 319 349 383 392 416 454 517 569 575 603 614 639 787 789 812 821 840 845 855 863 871 885 889 909 925 963 990 994 1007 1011 1015 1026 1039 1045 1081 1114 1151 1212 1213 1217 1234 1286 1298 1322 1351 1365 1367 1374 1380 1390 1405 1428 1435 1438 1455 2752 2873 2892 2924 2924 2976 3004 3010 3026 3069 3083 3086 3124 3129 3150", "to_the_nearest_spectators_Å": ["H26–H(l) 2.53", "C13–H(l) 2.73", "H3–H(l) 2.75"], "structure_Å": "Ir1 0.00 0.00 4.82; C2 1.36 2.90 3.92; H3 0.79 2.91 2.98; H4 2.32 3.40 3.72; H5 0.82 3.49 4.67; C6 1.58 1.50 4.38; C7 1.79 1.04 5.73; H8 1.74 1.67 6.62; C9 2.06 -0.36 5.71; H10 2.24 -0.99 6.58; C11 2.01 -0.80 4.35; H12 2.18 -1.81 3.99; C13 1.74 0.35 3.52; H14 1.72 0.39 2.43; C15 -1.83 0.55 5.73; H16 -1.85 1.26 6.57; C17 -1.59 -0.85 5.94; H18 -1.42 -1.27 6.93; C19 -1.47 -1.58 4.70; H20 -1.09 -2.61 4.78; C21 -2.53 -1.38 3.63; H22 -2.24 -1.89 2.70; H23 -3.47 -1.86 3.96; C24 -2.73 0.12 3.38; H25 -2.46 0.39 2.33; H26 -3.79 0.43 3.49; C27 -1.87 0.93 4.33; H28 -1.83 2.01 4.12; H(l) -5.42 -1.05 2.23; H(l) 4.08 -0.25 2.24; H(l) -1.34 4.49 2.24"}, "notes": ["Ir(MeCp)(chd)* is bound differently on the clean face (C to 1 Ir), so the two faces' values are of unlike states."], "run_times": ["a search for a fragment's layers with the learned potential PET-MAD (200 atoms): 5,851 s on 16 vCPUs (AMD EPYC).", "anneals by molecular dynamics, and relaxations with a learned potential, and not DFT (162 atoms): 202 s on one shared H100.", "relaxations with a learned potential, and not DFT, 2 runs (162 to 190 atoms): 1 to 3 s each on one shared H100.", "rev-vdW-DF2 relaxation of a slab in our DFT code, 10 runs (162 to 190 atoms): 219 to 4,733 s each on 16 vCPUs (AMD EPYC, Intel Xeon).", "a run of our DFT code that needed more memory, 3 runs (162 to 190 atoms): 325 to 438 s each on 16 vCPUs (AMD EPYC).", "rev-vdW-DF2 single point on a slab in our DFT code, with a search for lower electronic states, 3 runs (162 to 190 atoms): 862 to 958 s each on 32 vCPUs (AMD EPYC).", "a search for a fragment's poses with the learned potential PET-MAD (178 atoms): 1,003 s on 16 vCPUs (AMD EPYC).", "a search for a fragment's poses among spectators with the learned potential PET-MAD, 2 runs (190 atoms): 572 to 618 s each on 16 vCPUs (AMD EPYC).", "r²SCAN+rVV10 single point on a slab in our DFT code, with a search for lower electronic states, 2 runs (162 to 190 atoms): 963 to 1,064 s each on 16 vCPUs (AMD EPYC).", "optB88-vdW single point on a slab in our DFT code, with a search for lower electronic states, 2 runs (162 to 190 atoms): 295 to 388 s each on 16 vCPUs (AMD EPYC).", "RPBE single point on a slab in our DFT code, with a search for lower electronic states, 2 runs (162 to 190 atoms): 247 to 300 s each on 16 vCPUs (AMD EPYC).", "rev-vdW-DF2 single point on a slab in our DFT code, with a search for lower electronic states (162 atoms): 137 s on 16 vCPUs (AMD EPYC).", "rev-vdW-DF2 force constants of an adsorbate by finite differences in our DFT code, 5 runs (190 atoms): 2,482 to 3,594 s each on 16 vCPUs (AMD EPYC)."]}